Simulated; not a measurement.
{"formula": "Cs2PtH4", "space_group": "P4_2/mnm", "property": "dielectric response", "method": {"name": "r²SCAN perturbation theory, at 0 K", "program": "dft", "known_error": "In our tests against measurements, in r²SCAN, electronic permittivities under 5, in transition metals' compounds, were typically 10% off (4 crystals), and static ones under 20 were 4% off (85, mostly measured at room temperature)."}, "notes": ["The indices and the reflectance, at normal incidence, hold well below the gap and above the vibrations, and the polarisability is by Clausius and Mossotti's relation. A single permittivity is a mean over directions, and the single index and the reflectance follow from the mean electronic permittivity. The principal indices are listed lowest first, and the birefringence is their spread.", "Tensors have x along a and y in the plane of a and b, and a Born tensor is that of the atom at its site's listed position, with a row for each direction of the field. An element's sites are numbered in the structure's order.", "The listed frequencies are harmonic, at Γ and transverse, with each degenerate set given once. Stability away from Γ wasn't calculated.", "The values leave out spin–orbit coupling.", "The remaining notes are on the crystal's structure and ground state.", "The gap in r²SCAN is typically 20 to 30% too narrow, by our tests.", "With spin–orbit coupling a gap in r²SCAN is usually too narrow, so it needn't be nearer the real one than the gap without."], "values": {"static_permittivity": 5.76, "electronic_permittivity": 2.81, "ionic_permittivity": 2.94, "refractive_index": 1.68, "principal_refractive_indices": [1.671, 1.671, 1.69], "birefringence": 0.018, "reflectance_below_the_gap": 0.064, "electronic_polarisability_Å3_per_formula_unit": 15.2, "static_permittivity_tensor": [[5.61, 0, 0], [0, 5.61, 0], [0, 0, 6.05]], "electronic_permittivity_tensor": [[2.79, 0, 0], [0, 2.79, 0], [0, 0, 2.86]], "born_charges_e": [{"site": "Cs", "mean": 1.17, "tensor": [[1.2, 0.01, 0], [-0.01, 1.2, 0], [0, 0, 1.12]]}, {"site": "Pt", "mean": -0.92, "tensor": [[-1.2, 0.84, 0], [0.84, -1.2, 0], [0, 0, -0.36]]}, {"site": "H1", "mean": -0.36, "tensor": [[-0.06, 0.08, 0], [0.08, -0.06, 0], [0, 0, -0.96]]}, {"site": "H2", "mean": -0.35, "tensor": [[-0.54, -0.41, 0], [-0.41, -0.54, 0], [0, 0, 0.02]]}], "infrared_active_frequencies_cm-1": [38, 66, 71, 79, 826, 846, 855, 858, 1644, 1652], "permittivity_that_each_adds": [0.18, 1.0, 0.76, 0.87, 0.0, 0.0, 0.01, 0.0, 0.06, 0.06], "other_optical_frequencies_cm-1": [34, 40, 41, 57, 65, 70, 394, 397, 399, 428, 805, 846, 1675, 2061, 2062, 2067, 2069], "highest_polar_longitudinal_frequency_cm-1": 1707}, "structure": {"cell": {"a": 6.195, "c": 8.779}, "sites": [["Cs", "4d", 0, 0.5, 0.25], ["Pt", "2a", 0, 0, 0], ["H", "4e", 0, 0, 0.1878], ["H", "4f", 0.1883, 0.1883, 0]], "relaxed_in": "r²SCAN", "starting_structure": "a calculated one from the Materials Project"}, "ground_state": {"method": "r²SCAN", "program": "dft", "energy_above_hull_meV_per_atom": 0, "magnetic_order": "none"}, "notes_on_the_results": {"notes": ["Of the 2.94 that the ions add to the mean permittivity, 1.00 comes from the vibration at 66 cm⁻¹ (kinetic energy 56% Pt and 43% Cs), 0.87 from that at 79 cm⁻¹ (58% Pt and 42% Cs) and 0.76 from that at 71 cm⁻¹ (65% Cs and 35% Pt). The lowest vibration that adds 0.1 or more is at 38 cm⁻¹ (62% Pt and 36% Cs), and adds 0.18. The polar vibrations' mean frequency, weighted by what each adds and taken over inverse squares, is 68 cm⁻¹.", "The lowest optical vibration's kinetic energy is 99% Cs, and the highest one's 100% H.", "The structure's symmetry forbids piezoelectricity."]}, "run_times": {"this_property": ["r²SCAN DFPT Γ-point phonons, permittivity and Born charges with their ground state (14 atoms, 36 k-points, further k-points of its own for the field's response): 21 s on 16 vCPUs (AMD EPYC)."]}}